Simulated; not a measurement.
{"property": "core-level binding energies and their shifts (XPS)", "surface": "bare W(110)", "species": "HfCp2Me2 (bis(cyclopentadienyl)dimethylhafnium), after a reaction on the surface. It is split into C10H10Hf (bonded to the surface's W) and 2 × CH3 (bonded to the surface's W). Within the adsorbate 4 Hf–C bonds opened.", "structure_from": "r²SCAN+rVV10 in our DFT code relaxed it, after a search with a learned potential. That search was for the whole adsorbate and met this product on the way, so other products may lie lower, and the barrier to it wasn't calculated. In that functional it lies at -3.43 eV from the clean slab and the free adsorbate.", "series": ["Core levels of the products of the adsorption of compounds of Hf on bare W(110), changing the ligands", "Core levels of the products of the adsorption of HfCp2Me2 on the close-packed faces of bare metals, changing the metal", "Core levels of the products of the adsorption of HfCp2Me2 on the metals, nitrides and oxides that meet in selective deposition, changing the surface"], "slab": "The slab was cut from the bulk crystal, with 4 atomic layers. The lowest 2 are held at the bulk's places. Here its cell has 64 W, Hf, 12 C and 16 H in all, on 1.13 nm², which makes 0.88 of the added species per nm².", "definition": "A binding energy is the energy that takes one electron out of that atom's core shell, with the other electrons relaxed and the nuclei held, as in the main line of an X-ray photoelectron spectrum (XPS). It counts from the Fermi level. For a shift from a gas, the clean face's work function is added. A shift is this line less the other, so that a positive one is a higher binding energy. Its initial-state part is the change in the depth of the shell's Kohn–Sham level without a hole, and its final-state part is the rest, which is negative where the hole is better screened. Satellites, multiplets and vibrations are left out.", "method": "Plane-wave PAW DFT in VASP 6.6.1, in r²SCAN, RPBE and PBEsol, all on that one structure, with a cutoff of 450 eV, real-space projectors, Gaussian smearing of 0.15 eV, a Γ-centred 3×3 mesh, and the Coulomb kernel cut off across the vacuum. The PAW files are W_sv_GW, Hf_sv_GW, C and H. Each energy is the difference of two self-consistent total energies, with and without the hole (ΔSCF). The hole is spherical and has no spin, and the rest of the core is frozen. The runs have no spin. The electron goes to the Fermi level. Our own classical correction, for a charge and its mirror image with the calculated dipole, takes out the repulsion of the hole's periodic images. Charges are Bader's, from critic2, and count the hole's own. They're only a rough guide to a shift, since a hole makes its atom's basin swell, and the border between two atoms of one element moves easily. So a species' gain of Bader electrons overstates what the hole draws from the slab, most of all where its atom is bonded to the surface. A bond here is a distance within about 0.4 Å of the sum of two covalent radii.", "scale": "The calculation gives only differences, so each functional is made to match one measured line of each element, which no shift depends on: Hf 4f7/2 at 14.2 eV from the Fermi level in hafnium (as given by the X-Ray Data Booklet); C 1s at 290.84 eV in CH4 gas (as given by Wang and Chong, 2025); W 4f7/2 at 31.4 eV from the Fermi level in tungsten (as given by the X-Ray Data Booklet).", "known_errors": "Our lab check was on faces of metals, clean and with atoms or small molecules. r²SCAN missed 19 measured shifts of the substrate's own top atoms by 0.07 eV on average, or 20% of their mean size (RPBE by 0.06 eV and PBEsol by 0.06 eV), and by 0.1 at most, and had the right sign in 15 of the 15 of 0.2 eV or more. It missed 34 binding energies by 0.20 eV on average, or 0.05% (RPBE by 0.26 eV and PBEsol by 0.27 eV), and by 0.7 at most. In a change of those from one species or surface to another it missed by 0.29 eV, or 23% of the changes' mean size. That met our own marks. It had no case like this one, with such a species on this sort of substrate, so these values' errors may be larger. A transition metal's own line in a compound is less sure: r²SCAN missed 6 measured shifts of Ti, Cr, Fe and Co between gases by 0.45 eV on average, or 18% (HSE06 by 0.30 eV). The scale of Hf is set in a metallic crystal, and carries over to other materials less well. On such scales r²SCAN's binding energies of gases were off from measurements by -0.1 to +0.1 eV for Sn, -1.2 to -0.3 eV for Ti, -1.1 to -0.3 eV for Cr, +0.3 to +0.4 eV for Fe and +0.2 to +0.9 eV for Co (at most 0.3%), and no other element was tested. A distance between such a line and another element's has that error too, and shifts between like compounds should be surer. On the molecules by which we chose the PAW files, r²SCAN's shifts differed on average from those of all-electron PySCF, whose whole core relaxes, by 0.04 eV for Hf (2%; 3 molecules; 0.25 eV in the final-state part alone), 0.05 eV for C (1%; 10 molecules; 0.03 eV in the final-state part alone) and 0.07 eV for W (1%; 4 molecules; 0.03 eV in the final-state part alone). In tests on Al, Cu or Ru, a line moved by 0.02 eV on average and 0.07 at most with the holes twice as far apart, at the same coverage (6 holes, in PBEsol); by 0.01 eV on average and 0.02 at most with a finer k-mesh (6 holes, in PBEsol); by 0.04 eV on average and 0.14 at most with a cutoff of 600 eV and exact projectors (6 holes, in r²SCAN). At the top of a tall species the holes' distance moved one by 0.11 eV. No thicker slab of a metal was tested. No shift of a surface species from a free molecule was checked against measurements, and such a one also has the error of the face's vacuum level. The lines are for this coverage, and include the field of the species in the other cells. In three PBEsol tests outside metals, a quarter of the coverage moved a line by 0.14 to 0.37 eV, or 14 to 27% of the species' change to the vacuum level. A line also depends on its structure: bonds 0.02 Å shorter moved one molecule's Hf 4f by 0.22 eV.", "substrate": {"about": "Its own lines are of a hole in a supercell of 64 atoms of the bulk crystal, at the slab's calculated lattice. The scales' crystals have lattices of their own, so even a pure metal's line can differ a little from the one that sets its scale.", "binding_energy_eV": {"W 4f7/2": {"r²SCAN": 31.39, "RPBE": 31.39, "PBEsol": 31.39}}, "clean_face's_work_function_eV": {"r²SCAN": 4.92, "RPBE": 4.68, "PBEsol": 4.92}, "work_function_with_the_species_in_r²SCAN_eV": 3.39}, "lines": [{"line": "Hf 4f7/2", "atom": "Hf1", "which_is": "Hf in C10H10Hf, bonded to 8 C, and to 4 W of the surface", "atoms_like_it_with_itself": 1, "bond_lengths_ang": {"C": "2.44 to 2.71", "surface W": [2.88, 2.88, 3.11, 3.26]}, "height_over_the_clean_face's_outermost_heavy_atom_ang": 2.4, "binding_energy_eV": {"r²SCAN": 14.8, "RPBE": 14.73, "PBEsol": 14.67}, "shifts": [{"from": "free HfCp2Me2's Hf bonded to 12 C", "eV": {"r²SCAN": -1.25, "RPBE": -1.37, "PBEsol": -1.2}, "initial-state_part_in_r²SCAN_eV": 1.59, "final-state_part_in_r²SCAN_eV": -2.84}], "in_r²SCAN": {"bader_charge_without_and_with_the_hole_e": [1.62, 1.12], "species'_gain_of_bader_electrons_with_the_hole": 1.3, "correction_for_the_hole's_images_already_included_eV": 0.0}}, {"line": "C 1s", "atom": "C2", "which_is": "C in CH3, bonded to 3 H, and to 3 W of the surface", "atoms_like_it_with_itself": 2, "bond_lengths_ang": {"H": [1.1, 1.12, 1.17], "surface W": [2.24, 2.3, 2.46]}, "height_over_the_clean_face's_outermost_heavy_atom_ang": 1.7, "binding_energy_eV": {"r²SCAN": 284.37, "RPBE": 284.4, "PBEsol": 284.46}, "shifts": [{"from": "free HfCp2Me2's C bonded to 3 H and Hf", "eV": {"r²SCAN": 0.86, "RPBE": 0.68, "PBEsol": 0.81}, "initial-state_part_in_r²SCAN_eV": 3.78, "final-state_part_in_r²SCAN_eV": -2.92}], "in_r²SCAN": {"bader_charge_without_and_with_the_hole_e": [-0.69, -1.31], "species'_gain_of_bader_electrons_with_the_hole": 0.75, "correction_for_the_hole's_images_already_included_eV": 0.0}}, {"line": "C 1s", "atom": "C3", "which_is": "C in C10H10Hf, bonded to H and 2 C, and to 2 W of the surface", "atoms_like_it_with_itself": 2, "bond_lengths_ang": {"H": [1.16], "C": [1.47, 1.49], "surface W": [2.32, 2.4]}, "height_over_the_clean_face's_outermost_heavy_atom_ang": 2.0, "binding_energy_eV": {"r²SCAN": 284.51, "RPBE": 284.55, "PBEsol": 284.69}, "shifts": [{"from": "free HfCp2Me2's C bonded to H, 2 C and Hf", "eV": {"r²SCAN": -0.72, "RPBE": -0.82, "PBEsol": -0.63}, "initial-state_part_in_r²SCAN_eV": 1.98, "final-state_part_in_r²SCAN_eV": -2.7}], "in_r²SCAN": {"bader_charge_without_and_with_the_hole_e": [-0.36, -1.18], "species'_gain_of_bader_electrons_with_the_hole": 0.85, "correction_for_the_hole's_images_already_included_eV": 0.0}}, {"line": "C 1s", "atom": "C4", "which_is": "C in C10H10Hf, bonded to H, 2 C and Hf, and to W of the surface", "atoms_like_it_with_itself": 1, "bond_lengths_ang": {"H": [1.11], "C": [1.42, 1.42], "Hf": [2.44], "surface W": [2.73]}, "height_over_the_clean_face's_outermost_heavy_atom_ang": 2.9, "binding_energy_eV": {"r²SCAN": 284.67, "RPBE": 284.63, "PBEsol": 284.71}, "shifts": [{"from": "free HfCp2Me2's C bonded to H, 2 C and Hf", "eV": {"r²SCAN": -0.56, "RPBE": -0.74, "PBEsol": -0.61}, "initial-state_part_in_r²SCAN_eV": 1.81, "final-state_part_in_r²SCAN_eV": -2.37}], "in_r²SCAN": {"bader_charge_without_and_with_the_hole_e": [-0.28, -1.3], "species'_gain_of_bader_electrons_with_the_hole": 0.81, "correction_for_the_hole's_images_already_included_eV": -0.01}}, {"line": "C 1s", "atom": "C5", "which_is": "C in C10H10Hf, bonded to H, 2 C and Hf", "atoms_like_it_with_itself": 7, "bond_lengths_ang": {"H": [1.08], "C": [1.41, 1.42], "Hf": [2.49]}, "height_over_the_clean_face's_outermost_heavy_atom_ang": 3.6, "binding_energy_eV": {"r²SCAN": 284.69, "RPBE": 284.64, "PBEsol": 284.71}, "shifts": [{"from": "free HfCp2Me2's C bonded to H, 2 C and Hf", "eV": {"r²SCAN": -0.54, "RPBE": -0.73, "PBEsol": -0.61}, "initial-state_part_in_r²SCAN_eV": 1.68, "final-state_part_in_r²SCAN_eV": -2.22}], "in_r²SCAN": {"bader_charge_without_and_with_the_hole_e": [-0.21, -1.3], "species'_gain_of_bader_electrons_with_the_hole": 0.85, "range_of_the_like_atoms'_initial-state_shifts_from_this_one_eV": [-0.44, 0.03], "correction_for_the_hole's_images_already_included_eV": -0.01}}, {"line": "W 4f7/2", "atom": "W6", "which_is": "surface W bonded to H and 10 W, and to C and Hf of the species", "atoms_like_it_with_itself": 3, "bond_lengths_ang": {"H": [2.08], "W": "2.71 to 3.28", "species C": [2.46], "species Hf": [2.88]}, "height_over_the_clean_face's_outermost_heavy_atom_ang": 0.1, "binding_energy_eV": {"r²SCAN": 31.18, "RPBE": 31.2, "PBEsol": 31.2}, "shifts": [{"from": "the substrate's own line", "eV": {"r²SCAN": -0.21, "RPBE": -0.19, "PBEsol": -0.19}, "initial-state_part_in_r²SCAN_eV": -0.11, "final-state_part_in_r²SCAN_eV": -0.1}], "in_r²SCAN": {"bader_charge_without_and_with_the_hole_e": [-0.01, -0.6], "range_of_the_like_atoms'_initial-state_shifts_from_this_one_eV": [0.0, 0.24], "correction_for_the_hole's_images_already_included_eV": 0.0}}, {"line": "W 4f7/2", "atom": "W7", "which_is": "surface W bonded to 10 W, and to 2 C and Hf of the species", "atoms_like_it_with_itself": 1, "bond_lengths_ang": {"W": "2.72 to 3.24", "species C": [2.32, 2.32], "species Hf": [3.11]}, "height_over_the_clean_face's_outermost_heavy_atom_ang": 0.1, "binding_energy_eV": {"r²SCAN": 31.3, "RPBE": 31.31, "PBEsol": 31.31}, "shifts": [{"from": "the substrate's own line", "eV": {"r²SCAN": -0.09, "RPBE": -0.08, "PBEsol": -0.08}, "initial-state_part_in_r²SCAN_eV": 0.01, "final-state_part_in_r²SCAN_eV": -0.1}], "in_r²SCAN": {"bader_charge_without_and_with_the_hole_e": [0.26, -0.35], "correction_for_the_hole's_images_already_included_eV": 0.0}}, {"line": "W 4f7/2", "atom": "W8", "which_is": "surface W bonded to H and 10 W, and to C of the species", "atoms_like_it_with_itself": 4, "bond_lengths_ang": {"H": [2.0], "W": "2.69 to 3.18", "species C": [2.4]}, "height_over_the_clean_face's_outermost_heavy_atom_ang": 0.0, "binding_energy_eV": {"r²SCAN": 31.2, "RPBE": 31.21, "PBEsol": 31.22}, "shifts": [{"from": "the substrate's own line", "eV": {"r²SCAN": -0.19, "RPBE": -0.18, "PBEsol": -0.17}, "initial-state_part_in_r²SCAN_eV": -0.08, "final-state_part_in_r²SCAN_eV": -0.11}], "in_r²SCAN": {"bader_charge_without_and_with_the_hole_e": [0.14, -0.46], "correction_for_the_hole's_images_already_included_eV": 0.0}}, {"line": "W 4f7/2", "atom": "W9", "which_is": "surface W bonded to 10 W, and to C of the species", "atoms_like_it_with_itself": 2, "bond_lengths_ang": {"W": "2.62 to 3.24", "species C": [2.24]}, "height_over_the_clean_face's_outermost_heavy_atom_ang": 0.0, "binding_energy_eV": {"r²SCAN": 31.15, "RPBE": 31.16, "PBEsol": 31.17}, "shifts": [{"from": "the substrate's own line", "eV": {"r²SCAN": -0.24, "RPBE": -0.23, "PBEsol": -0.22}, "initial-state_part_in_r²SCAN_eV": -0.12, "final-state_part_in_r²SCAN_eV": -0.12}], "in_r²SCAN": {"bader_charge_without_and_with_the_hole_e": [0.23, -0.36], "correction_for_the_hole's_images_already_included_eV": 0.0}}], "agreement_of_the_functionals": {"shifts_whose_sign_they_agree_on": 8, "shifts_whose_sign_they_disagree_on": 0, "other_shifts_within_0.1_eV_of_zero_in_one_or_more": 1, "their_mean_span": "0.11 eV, or 21% of the shifts' mean size"}, "clean_face's_top_atoms'_binding_energies_in_r²SCAN_eV": ["W bonded to 10 W, 0.0 Å deep: 31.16", "W bonded to 14 W, 2.2 Å deep: 31.40"], "structure": {"about": "In Å, with z along the outward normal. The atoms with lines are numbered, and the rest of the species and the slab's nearest atoms follow.", "cell_ang": [[10.951, 0.0, 0.0], [-3.65, 10.325, 0.0], [0.0, 0.0, 22.0]], "atoms": ["Hf1 0.00 0.00 0.00", "C2 -1.47 -3.09 -0.79", "C3 3.00 -1.21 -0.44", "C4 -1.97 1.38 0.45", "C5 -0.90 2.03 1.13", "W6 -1.09 -1.23 -2.37", "W7 1.68 -1.18 -2.34", "W8 4.39 -1.17 -2.40", "W9 -0.18 -3.83 -2.47", "C -2.22 0.15 1.12", "C -1.28 0.02 2.17", "C -0.46 1.19 2.17", "H -2.99 -0.55 0.85", "H -1.21 -0.81 2.85", "H 0.34 1.40 2.86", "H -0.50 3.00 0.86", "H -2.67 1.87 -0.26", "C 1.66 -1.17 1.47", "C 1.24 -2.28 0.72", "C 2.14 -2.42 -0.44", "C 2.58 -0.41 0.72", "H 1.30 -0.91 2.45", "H 0.61 -3.07 1.11", "H 2.78 -3.39 -0.43", "H 4.13 -1.49 -0.43", "H 3.11 0.45 1.11", "C 2.43 2.42 -0.79", "H 2.40 3.46 -0.36", "H 3.18 1.88 -0.19", "H 1.40 1.96 -0.44", "H -1.37 -1.97 -0.44", "H -0.71 -3.62 -0.20", "H -2.46 -3.41 -0.36", "W 2.57 -3.75 -2.40", "W 0.80 1.45 -2.36", "W 2.58 4.00 -2.45", "W -2.91 -3.76 -2.45", "W -1.90 1.35 -2.28", "W 3.56 1.45 -2.47", "W -1.06 -5.07 -4.61", "W 0.76 -2.49 -4.60", "W 7.09 -1.15 -2.45", "W 0.77 -6.37 -2.46", "W 3.49 -2.47 -4.60", "W -1.98 -2.49 -4.62", "W 5.34 0.11 -4.62", "W 2.60 0.12 -4.60", "W -0.14 0.10 -4.59", "W 5.33 -3.76 -2.44", "W 6.26 1.40 -2.46", "W -1.94 -6.37 -2.47", "W 1.68 -5.07 -4.62", "W -2.86 0.10 -4.59", "W 6.23 -2.47 -4.60", "W 3.45 -6.29 -2.45"]}, "run_times": ["the ground state of a slab in VASP, in PBEsol and then RPBE and then r²SCAN (93 atoms): 8,412 s on 16 vCPUs (AMD EPYC).", "a core hole of a slab in VASP, in PBEsol and then RPBE and then r²SCAN, 9 runs (93 atoms): 3,760 to 11,371 s each on 16 vCPUs (AMD EPYC, Intel Xeon)."]}